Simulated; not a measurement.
{"formula": "Ac2FeSbO7", "space_group": "Imma", "property": "relaxed structure and formation energy", "method": {"name": "r²SCAN+U (U = 2.5 eV on Fe)", "program": "dft", "known_error": "On oxides and halides with a U in our tests, it missed measured formation enthalpies by 0.03 eV per atom and volumes by 1% on average."}, "notes": ["A learned potential took the relaxation's first steps, and DFT finished it. No distortion of lower symmetry was looked for, except any that an order of spins or orbitals brings, so the crystal may be unstable against one.", "The values with spin–orbit coupling rest on a further run, with no atom moved and the spins started along c. All the others leave it out.", "The hull is built from a list of measured and predicted phases of these elements, in the same method. Most of those were relaxed by a learned potential and then loosely by DFT, which in a few left the potential's cell as it was.", "The energies of the metals with a U, and of O₂, F₂ and Cl₂, each have a shift that is fitted to measured formation enthalpies.", "A label such as Ac1 counts that element's sites, in the structure's order.", "Our list of phases has no other structure of this formula, so none was compared.", "Actinium has no stable isotope, so this crystal is radioactive.", "In our tests on oxides, the gap in r²SCAN with a U missed measured ones by 0.5 eV on average, and was about as often too wide as too narrow.", "r²SCAN+U can choose the wrong magnetic order, or give one to a crystal that really has none."], "structure": {"cell": {"a": 7.596, "b": 7.674, "c": 10.801}, "sites": [["Fe", "4c", 0.25, 0.25, 0.25], ["Ac", "4a", 0, 0, 0], ["Ac", "4d", 0.25, 0.25, 0.75], ["Sb", "4b", 0, 0, 0.5], ["O", "4e", 0, 0.25, 0.1755], ["O", "4e", 0, 0.25, 0.5689], ["O", "4e", 0, 0.25, 0.8745], ["O", "16j", 0.1921, 0.0449, 0.3771]], "relaxed_in": "r²SCAN+U (U = 2.5 eV on Fe)", "before_relaxation": {"source": "a guess, made by putting other elements into another crystal's structure, and relaxing or resizing it with learned potentials", "space_group": "Imma", "cell": {"a": 7.59, "b": 7.679, "c": 10.791}, "sites": [["Fe", "4c", 0.25, 0.25, 0.25], ["Ac", "4a", 0, 0, 0], ["Ac", "4d", 0.25, 0.25, 0.75], ["Sb", "4b", 0, 0, 0.5], ["O", "4e", 0, 0.25, 0.1754], ["O", "4e", 0, 0.25, 0.5692], ["O", "4e", 0, 0.25, 0.8747], ["O", "16j", 0.1922, 0.0449, 0.377]]}}, "values": {"formation_energy_eV_per_atom": -2.668, "energy_above_hull_meV_per_atom": 97, "band_gap_eV": 2.41, "gap_is_direct": false, "least_direct_gap_eV": 2.64, "density_g_per_cm3": 7.85, "volume_Å3_per_atom": 14.31, "magnetic_order": "antiferromagnetic", "kind_of_order_is_decided_in_this_method": true, "net_moment_μB_per_formula_unit": 0.0, "formation_energy_with_spin_orbit_eV_per_atom": -2.663, "band_gap_with_spin_orbit_eV": 2.4, "dimensions_of_bonding": 3, "is_polar": false, "nearest_neighbours_Å": {"Sb–O": 2.0, "Fe–O": 2.06, "Ac–O": 2.33}, "neighbours": {"Fe": "6 O (2 at 2.06 and 4 at 2.13 Å) [FeO₆ octahedron, angles 85 to 95°]", "Ac1 and Ac2": "8 O (2 at 2.33 to 2.35 and 6 at 2.68 to 2.73 Å, the nearest two 180° apart)", "Sb": "6 O (4 at 2.00 and 2 at 2.06 Å) [SbO₆ octahedron, angles 85 to 95°]", "O1": "2 Fe at 2.06 Å (134° apart) and 2 Ac at 2.70 Å", "O2": "2 Sb at 2.06 Å (138° apart) and 2 Ac at 2.73 Å", "O3": "4 Ac (2 at 2.33 and 2 at 2.35 Å)", "O4": "1 Sb at 2.00 Å, 1 Fe at 2.13 Å (Sb–O–Fe 135°) and 2 Ac at 2.68 and 2.71 Å"}, "shortest_distances_of_other_pairs_Å": {"Fe–Fe": 3.8, "Ac–Ac": 3.8, "Ac–Sb": 3.8, "Fe–Ac": 3.82, "Fe–Sb": 3.82, "Sb–Sb": 3.84}, "lowest_mixture_of_other_formulas": [{"formula": "AcSbO4", "space_group": "P2_1/c", "share_of_atoms": 0.545, "formation_energy_eV_per_atom": -2.694, "structure_is_by_analogy": true}, {"formula": "AcFeO3", "space_group": "R-3c", "share_of_atoms": 0.455, "formation_energy_eV_per_atom": -2.849, "structure_is_by_analogy": true}], "energy_above_that_mixture_meV_per_atom": 97}, "notes_on_the_results": {"notes": ["Through its 6 O, Fe shares edges with 6 Ac, and corners with 2 Fe (Fe–O–Fe 134°) and 4 Sb. Through its 8 O, Ac1 shares edges with 4 Fe, 6 Ac and 2 Sb. Through its 8 O, Ac2 shares edges with 2 Fe, 6 Ac and 4 Sb. Through its 6 O, Sb shares edges with 6 Ac, and corners with 4 Fe and 2 Sb (Sb–O–Sb 138°).", "The formation energy is relative to Fe's fitted energy, fcc Ac, rhombohedral Sb and O₂'s fitted energy.", "The relaxed crystal is itself among the listed phases, one built by analogy with a form of Sm₂FeSbO₇.", "Occupations of the d shells' natural orbitals, out of 1 for each spin, with U = 2.5 eV on Fe: Fe, majority 1.00 × 3, 0.99 × 2 and minority 0.29, 0.21, 0.10, 0.09, 0.06.", "The band gap is indirect, from the zone-boundary point k = (0.5, 0, 0.5) to Γ. The least direct gap lies at the zone-boundary point k = (0.5, 0.5, 0). Here k is in the reciprocal axes of the conventional cell."]}, "run_times": {"relaxation_and_ground_state": ["The learned potential PET-OMat, first guess at the structure, which DFT may not use (22 atoms): 5 s on 4 vCPUs (AMD EPYC).", "r²SCAN+U single point, 6 runs (22 atoms): from 21 s (3×3×3 k-mesh, light settings) to 1.9 min (3×3×3 k-mesh, spin-polarised) on 4 vCPUs (Intel Xeon), summing to 5.3 min.", "r²SCAN+U single point, 7 runs (spin-polarised): from 17 s to 92 s (both of those: 44 atoms, 16 k-points, light settings) on 16 vCPUs, summing to 5.2 min.", "r²SCAN+U relaxation, 2 runs (22 atoms, 3×3×3 k-mesh, spin-polarised, 5 steps): 31 to 87 s each on 16 vCPUs.", "r²SCAN+U single point with band energies, 3 runs (22 atoms, spin-polarised): from 29 s (3×3×3 k-mesh, bands at 12 k-points) to 90 s (5×5×5 k-mesh, bands at 79 k-points) on 16 vCPUs (Intel Xeon), summing to 3.4 min.", "r²SCAN+U+SOC single point with band energies (22 atoms, 3×3×3 k-mesh, bands at 12 k-points): 64 s on 16 vCPUs (AMD EPYC).", "Together these used 3.5 vCPU-hours."]}}